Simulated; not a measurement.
{"material": "amorphous Si₆₅Ge₁₅B₁₁La₉ oxide", "family": "silicate glasses and oxynitrides", "design": {"base": "Si", "second": "La", "second_percent": 9, "third": "B", "third_percent": 11, "fourth": "Ge", "fourth_percent": 15, "nitrogen": 0}, "nominal_atomic_percent": {"B": 3.79, "Ge": 5.17, "La": 3.1, "O": 65.52, "Si": 22.41}, "method": "One cell of this glass, which learned potentials quenched from the melt and DFT then relaxed. One cell's values scatter about the glass's. Springs kept the hot anions from pairing. So fast a quench leaves more disorder than a real glass has, and the composition may really crystallise or unmix. VASP then calculated the cells in r²SCAN+rVV10 at one k-point, without spin. A learned potential proposes how the ions follow a strain or a field, and directions in which it slides are pinned. That can leave one cell's modulus a fifth too high. The moduli are Voigt's averages, an upper bound. Neighbours are counted within 1.32 times the cation's usual distance to its three nearest anions, and their means are over the cations. The mean bond length averages each kind of bond's median. The formation energy is from the elements' crystals and molecules, with no correction. The electrons' responses are plain r²SCAN's. The spectrum is of independent electrons on a finer mesh, with the empty bands raised by HSE06's shift. Tauc's line is fitted where α is 30,000 to 200,000 per cm, and no gap is given where it ends well below the cells' lowest transitions. The index is at 633 nm, from ε∞ in a finite field, with that spectrum's dispersion.", "check_against_measurements": {"summary": "Against measurements on dense films and bulk glasses of oxides and oxynitrides, this method's mean error, and its root-mean-square error in a change, were: density 1% low and 5% (45 cases); Young's modulus 18% low and 21% (29 cases); index 1% high and 3% (34 cases); dielectric constant κ 3% low and 37% (76 cases); Tauc gap 13% low and 23% (31 cases, and 1 with no value). Over amorphous materials of all sorts, they were 1% high and 2% for 50 bond lengths, and 1% high and 13% for 53 coordination numbers. No formation energy or thermal conductivity was compared.", "properties": {"density": {"bar": "met", "least_change_taken_as_resolved": "12%"}, "Young's modulus": {"bar": "missed, with an error in a change of 21% (23% among films), against a bar of 11% and 64% for predicting no change", "least_change_taken_as_resolved": "26%"}, "refractive index": {"bar": "missed, with an error in a change of 4.1% among films, against a bar of 3.5% and 19% for predicting no change", "least_change_taken_as_resolved": "7%"}, "dielectric constant κ": {"bar": "missed, with an error in a change of 37% (45% among films), against a bar of 15% and 90% for predicting no change", "least_change_taken_as_resolved": "57%"}, "Tauc gap": {"bar": "missed, with an error in a change of 23%, against a bar of 9% and 39% for predicting no change", "least_change_taken_as_resolved": "26%"}, "mean bond length": {"bar": "missed, with an error in a change of 2.7% among films, against a bar of 2% and 22% for predicting no change", "least_change_taken_as_resolved": "4%"}, "mean coordination number": {"bar": "missed, with an error in a change of 13% (15% among films), against a bar of 10% and 69% for predicting no change", "least_change_taken_as_resolved": "17%"}}}, "atoms_in_the_cell": {"B": 5, "Ge": 5, "La": 3, "O": 66, "Si": 22}, "density_g_per_cm3": 2.825, "youngs_modulus_gpa": 53.806, "mean_coordination": 4.057, "mean_bond_length_angstrom": 1.729, "formation_energy_ev_per_atom": -2.783, "static_dielectric_constant": 5.571, "refractive_index": 1.546, "tauc_gap_ev": 6.214, "bulk_modulus_gpa": 35.107, "shear_modulus_gpa": 21.616, "electronic_dielectric_constant": 2.361, "hse06_gap_between_levels_at_gamma_ev": 5.75, "failures": [], "structure_from_the_learned_potential": {"cubic_cell_side_angstrom": 11.425, "positions_angstrom": {"B": [[2.908, 8.11, 9.556], [5.318, 9.839, 7.308], [0.51, 11.06, 0.36], [3.403, 0.615, 3.072], [2.137, 3.311, 7.043]], "Ge": [[3.744, 9.19, 2.916], [8.7, 9.922, 4.087], [10.816, 4.344, 4.975], [4.649, 0.483, 9.153], [8.825, 6.474, 9.899]], "La": [[9.037, 6.867, 2.558], [9.711, 4.092, 0.556], [0.142, 1.413, 3.011]], "O": [[11.012, 7.966, 2.653], [0.776, 9.099, 6.432], [6.707, 3.289, 11.327], [7.664, 9.851, 9.036], [9.788, 5.095, 3.854], [5.711, 10.363, 6.116], [11.082, 3.136, 1.871], [3.142, 8.768, 10.74], [3.748, 3.922, 4.245], [2.297, 1.316, 3.286], [7.326, 7.256, 9.478], [8.746, 0.658, 9.663], [9.848, 6.72, 8.508], [1.416, 2.295, 9.948], [9.98, 9.453, 5.18], [5.693, 9.081, 10.423], [5.435, 5.047, 9.77], [2.051, 8.636, 8.653], [0.041, 0.184, 5.865], [4.42, 8.155, 4.147], [10.714, 2.532, 5.229], [0.83, 6.615, 7.548], [6.553, 2.8, 2.554], [8.002, 11.179, 5.058], [4.453, 10.505, 8.144], [10.546, 4.925, 6.602], [5.67, 3.483, 6.204], [6.824, 3.162, 8.602], [6.159, 0.429, 10.039], [4.457, 1.145, 2.336], [11.027, 11.269, 10.771], [4.838, 6.918, 0.139], [6.816, 1.207, 6.891], [3.355, 0.515, 10.282], [0.672, 10.114, 3.866], [1.389, 3.778, 8.044], [7.861, 8.581, 3.491], [2.339, 4.546, 2.115], [8.193, 4.815, 9.932], [6.984, 0.334, 2.184], [7.967, 10.511, 0.169], [5.853, 1.073, 4.477], [9.257, 1.214, 0.779], [1.475, 0.587, 0.601], [3.122, 2.598, 0.492], [0.329, 10.079, 1.258], [3.555, 6.912, 9.281], [9.347, 10.849, 2.651], [1.726, 2.188, 6.331], [2.2, 8.577, 2.372], [4.747, 5.913, 5.611], [2.591, 6.276, 4.146], [10.458, 2.502, 10.287], [3.573, 10.762, 3.603], [2.951, 7.714, 6.331], [3.234, 4.056, 6.766], [1.057, 4.211, 4.408], [11.022, 1.988, 7.89], [7.606, 5.002, 1.644], [4.738, 9.234, 1.471], [4.878, 4.407, 1.413], [9.528, 6.559, 0.053], [5.802, 8.621, 7.739], [3.092, 5.023, 11.046], [4.598, 1.904, 8.134], [11.012, 4.596, 9.239]], "Si": [[4.592, 8.519, 0.043], [2.34, 1.551, 10.997], [8.363, 11.409, 1.463], [3.356, 4.118, 0.945], [9.933, 1.037, 10.664], [6.742, 4.097, 9.9], [2.415, 4.725, 3.713], [7.569, 11.064, 10.09], [6.605, 8.63, 9.154], [0.036, 10.048, 5.378], [0.241, 3.031, 9.044], [5.942, 1.35, 2.89], [6.429, 3.946, 1.415], [0.157, 1.718, 6.404], [1.634, 7.977, 7.226], [5.966, 2.473, 7.436], [4.39, 4.323, 5.69], [6.582, 0.217, 5.629], [4.246, 5.944, 10.397], [10.995, 5.676, 7.972], [0.676, 9.099, 2.54], [3.694, 7.034, 5.067]]}}, "structure_relaxed_by_dft": {"cubic_cell_side_angstrom": 11.381, "positions_angstrom": {"B": [[2.893, 8.097, 9.534], [5.304, 9.765, 7.261], [0.503, 11.013, 0.344], [3.357, 0.601, 3.09], [2.139, 3.311, 7.007]], "Ge": [[3.705, 9.144, 2.916], [8.664, 9.912, 4.07], [10.759, 4.325, 4.923], [4.62, 0.48, 9.106], [8.817, 6.451, 9.886]], "La": [[8.887, 6.854, 2.544], [9.762, 4.089, 0.626], [0.128, 1.309, 3.019]], "O": [[10.906, 7.916, 2.631], [0.801, 9.056, 6.378], [6.661, 3.236, 11.283], [7.615, 9.833, 8.958], [9.758, 5.037, 3.738], [5.738, 10.257, 6.067], [11.106, 3.047, 1.871], [3.12, 8.748, 10.727], [3.756, 3.904, 4.215], [2.279, 1.338, 3.327], [7.311, 7.247, 9.515], [8.701, 0.687, 9.6], [9.807, 6.727, 8.474], [1.414, 2.335, 9.935], [9.925, 9.413, 5.176], [5.665, 9.08, 10.385], [5.438, 5.03, 9.732], [2.035, 8.624, 8.629], [0.054, 0.181, 5.813], [4.428, 8.12, 4.128], [10.666, 2.52, 5.208], [0.838, 6.593, 7.501], [6.503, 2.761, 2.554], [7.994, 11.201, 5.022], [4.446, 10.474, 8.072], [10.464, 4.947, 6.538], [5.681, 3.454, 6.168], [6.831, 3.144, 8.567], [6.12, 0.441, 10.011], [4.415, 1.071, 2.312], [10.971, 11.249, 10.72], [4.842, 6.906, 0.146], [6.762, 1.159, 6.894], [3.312, 0.505, 10.22], [0.644, 10.053, 3.82], [1.372, 3.788, 7.995], [7.773, 8.602, 3.463], [2.332, 4.572, 2.106], [8.187, 4.79, 9.935], [6.953, 0.299, 2.187], [7.95, 10.469, 0.143], [5.784, 1.037, 4.467], [9.197, 1.235, 0.766], [1.469, 0.58, 0.607], [3.134, 2.588, 0.507], [0.325, 10.014, 1.226], [3.557, 6.909, 9.248], [9.333, 10.814, 2.622], [1.735, 2.174, 6.308], [2.173, 8.495, 2.361], [4.783, 5.887, 5.583], [2.596, 6.256, 4.168], [10.414, 2.528, 10.252], [3.489, 10.698, 3.628], [2.994, 7.697, 6.337], [3.242, 4.054, 6.732], [1.062, 4.213, 4.423], [10.99, 1.966, 7.87], [7.582, 4.957, 1.635], [4.722, 9.217, 1.489], [4.868, 4.412, 1.418], [9.508, 6.556, 0.092], [5.758, 8.541, 7.721], [3.084, 5.015, 10.996], [4.568, 1.927, 8.115], [10.957, 4.602, 9.187]], "Si": [[4.578, 8.508, 0.057], [2.331, 1.555, 10.966], [8.329, 11.367, 1.445], [3.347, 4.116, 0.944], [9.88, 1.063, 10.611], [6.739, 4.068, 9.873], [2.411, 4.71, 3.71], [7.534, 11.037, 10.025], [6.577, 8.596, 9.123], [0.037, 9.997, 5.344], [0.236, 3.041, 9.009], [5.892, 1.307, 2.877], [6.402, 3.901, 1.409], [0.163, 1.708, 6.375], [1.651, 7.951, 7.199], [5.952, 2.458, 7.416], [4.405, 4.301, 5.659], [6.55, 0.2, 5.608], [4.249, 5.93, 10.354], [10.942, 5.675, 7.915], [0.642, 9.024, 2.504], [3.717, 7.008, 5.07]]}}, "run_times": ["melt and quench on the learned potential PET-MAD-S 1.6 (with VASP's single points, to correct its pressure), 6 runs (96 to 104 atoms): 3,421 to 6,273 s each on 4 vCPUs (AMD EPYC, Intel Xeon).", "r²SCAN+rVV10 relaxation in VASP, 6 runs (96 to 104 atoms): 729 to 1,890 s each on 16 vCPUs (AMD EPYC, Intel Xeon).", "r²SCAN response to a field in VASP, 4 runs (96 to 101 atoms): 1,217 to 2,796 s each on 16 vCPUs (AMD EPYC, Intel Xeon).", "r²SCAN response to a field in VASP (again, by damped steps, as the Born charges had missed their sum rule) (96 atoms): 3,151 s on 16 vCPUs (AMD EPYC).", "r²SCAN+rVV10 force constants in VASP, 4 runs (96 to 101 atoms): 1,310 to 1,556 s each on 16 vCPUs (AMD EPYC).", "r²SCAN+rVV10 elastic constants in VASP, 6 runs (96 to 104 atoms): 1,531 to 3,112 s each on 16 vCPUs (AMD EPYC, Intel Xeon).", "HSE06 levels in VASP, 4 runs (96 to 101 atoms): 163 to 299 s each on 16 vCPUs (AMD EPYC, Intel Xeon).", "r²SCAN optical spectrum in VASP, 4 runs (96 to 101 atoms): 530 to 879 s each on 16 vCPUs (AMD EPYC, Intel Xeon)."]}